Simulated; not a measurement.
{"formula": "Sc2PdPtGa4", "space_group": "Amm2", "property": "optical response and colour of a metal", "method": {"name": "r²SCAN", "program": "dft", "known_error": "In our tests on 21 metals, its reflectance near 633 nm missed the measured one by 4 percentage points in the median, but by 19 to 28 in copper, TiN and AuAl₂, and in an earlier test by 38 in VN."}, "notes": ["The spectrum is that of independent particles, without local fields or spin–orbit coupling. The free electrons' damping isn't calculated, but taken as 0.1 eV. The transitions between bands are smeared by 0.1 eV, and their lifetimes, which would smooth peaks and dips, are left out.", "A reflectance is a flat surface's at normal incidence, and the colour is that of its mirror reflection in daylight. They and ε are means over polarisations. The film is free-standing and has that mean ε, and the sunlight is AM1.5G. The sphere is far smaller than the wavelength, and a value for a range is a mean over photon energy.", "The lowest plasmon is taken as the first energy at which ε₁ rises through zero with an ε₂ under 2, or under 5 if that zero is sharp. The strongest peak of energy loss can lie far higher. Over 8 eV ε₁ often grazes zero, so the plasmon can be many eV wide, and another zero could have counted. Its energy hasn't been tested against measurement."], "values": {"unscreened_plasma_energy_of_free_electrons_eV": 4.23, "least_unscreened_plasma_energy_over_polarisations_eV": 3.71, "polarisation_of_plasmon_and_onset": "along b", "lowest_plasmon_eV": 14.4, "interband_onset_eV": null, "reflectance_percent": {"450 nm": 50, "550 nm": 51, "633 nm": 53, "650 nm": 53}, "permittivity_at_633_nm": {"ε1": 0.67, "ε2": 20}, "interband_ε2": {"0.5 eV": 41, "0.75 eV": 26, "1 eV": 25, "1.25 eV": 27, "1.5 eV": 26, "2 eV": 20, "3 eV": 12, "5 eV": 8.9}, "colour_CIELAB": {"L*": 77, "a*": 1, "b*": 2, "C*": 2}, "sunlight_absorbed_by_an_opaque_piece_percent": 44, "daylight_through_a_10_nm_film_percent": 24, "width_of_hyperbolic_range_eV": 0.0, "absorption_of_a_small_sphere_in_water_um2_per_um3": {"400 to 700 nm": 16, "700 to 1350 nm": 5.5}, "mean_interband_ε2_from_800_to_2500_nm": 28}, "structure": {"cell": {"a": 6.49, "b": 4.237, "c": 9.78}, "sites": [["Sc", "2a", 0, 0, 0], ["Sc", "2b", 0.5, 0, 0.1677], ["Pd", "2a", 0, 0, 0.2858], ["Pt", "2b", 0.5, 0, 0.8811], ["Ga", "4c", 0.1995, 0, 0.7113], ["Ga", "4c", 0.2979, 0, 0.4553]], "relaxed_in": "r²SCAN", "starting_structure": "a calculated one from the Open Quantum Materials Database"}, "ground_state": {"method": "r²SCAN", "program": "dft", "energy_above_hull_meV_per_atom": 1, "magnetic_order": "none"}, "notes_on_the_results": {"notes": ["The free electrons' plasma energy is 4.23 eV (3.7 along a, 4.9 along b and 4.0 along c). The plasmon is given for light polarised along b, where the crystal conducts best. That polarisation's ε₁ first rises through zero at 1.57 eV, but with an ε₂ of 14 that is too damped to count as a plasmon. The lowest zero that is sharp, or has little loss, is the plasmon at 14.40 eV.", "For light polarised along b, the ε₂ of the transitions between bands is already over 1 at 0.3 eV, the lowest energy that is looked at, so no onset is given. A clear window, in which it stays under 1 just above the plasmon, is looked for only where the plasmon lies under 5 eV.", "At 633 nm, depending on the polarisation, it reflects 55% along a, 49% along b and 55% along c, a contrast of 6 points.", "The absorption of a small sphere of it in water has no strong, clear peak between 0.5 and 5 eV, but rises to 55 μm² per μm³ by 5 eV. The sphere's plasmon needs ε₁ near −3.5 and a small ε₂.", "From 2.04 eV to 3.99 eV, ε₁ is negative for one polarisation and positive for another, and that is the widest of several such stretches. But to count as hyperbolic it has to be larger in size than ε₂ in both, and no such range is 0.05 eV wide. Within that stretch it comes nearest at 3.00 eV, where ε is −0.51 + 16i along a, 3.1 + 9.8i along b and −3.4 + 11i along c."]}, "run_times": {"this_property": ["r²SCAN single point with independent-particle optics (8 atoms, 480 k-points, 240-point k-mesh for the optics, 117 bands, k·p interpolation between the k-points): 2.1 min on 4 vCPUs (AMD EPYC)."]}}